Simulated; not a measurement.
{"formula": "C8H14CdO12", "space_group": "P-1", "property": "spin–orbit splittings at the band edges", "method": {"name": "r²SCAN with spin–orbit coupling", "program": "dft", "known_error": "In our tests on 11 semiconductors with no atom heavier than tellurium, r²SCAN's split-off energies were typically 5% under the measured ones (in Carrier and Wei, arXiv:cond-mat/0403409), while its gaps are usually too narrow, and its spin splittings have had only one test against measurement (Sakano et al., arXiv:1205.3005)."}, "notes": ["The bands, and so the gap, were made self-consistent with spin–orbit coupling, with no atom moved.", "The crystal has an inversion, which with time reversal keeps every level twofold, so no band's spins are split.", "Coordinates of k are in the reciprocal axes of the conventional cell.", "The remaining notes are on the crystal's structure and ground state.", "In a crystal of molecules, the gap in r²SCAN+rVV10 was typically 35 to 45% narrower than by G₀W₀ in our tests."], "structure": {"cell": {"a": 5.252, "b": 7.191, "c": 9.396, "alpha": 110.02, "beta": 107.37, "gamma": 89.34}, "sites": [["Cd", "1a", 0, 0, 0], ["H", "2i", 0.2073, 0.733, 0.2943], ["H", "2i", 0.2291, 0.3601, 0.0127], ["H", "2i", 0.2529, 0.3633, 0.5168], ["H", "2i", 0.3381, 0.7181, 0.0329], ["H", "2i", 0.397, 0.3616, 0.1826], ["H", "2i", 0.3675, 0.9047, 0.5718], ["H", "2i", 0.5162, 0.9183, 0.1445], ["C", "2i", 0.0482, 0.8286, 0.6466], ["C", "2i", 0.0843, 0.7168, 0.3648], ["C", "2i", 0.1745, 0.8163, 0.5227], ["C", "2i", 0.1667, 0.4182, 0.7342], ["O", "2i", 0.1695, 0.9388, 0.7864], ["O", "2i", 0.1801, 0.2676, 0.3881], ["O", "2i", 0.2107, 0.4837, 0.8811], ["O", "2i", 0.2715, 0.2789, 0.08], ["O", "2i", 0.3412, 0.8457, 0.1172], ["O", "2i", 0.3236, 0.4652, 0.6673]], "relaxed_in": "r²SCAN+rVV10", "starting_structure": "a measured one from the Crystallography Open Database"}, "values": {"r²SCAN_gap_without_the_coupling_eV": 3.22, "r²SCAN_gap_with_the_coupling_eV": 3.22, "valence_top_at": "zone-boundary point k = (0, 0.5, 0)", "conduction_bottom_at": "Γ", "valence_spin_splitting_meV": 0, "valence_spin_splitting_coefficient_α_eV_Å": 0, "conduction_spin_splitting_meV": 0, "conduction_spin_splitting_coefficient_α_eV_Å": 0}, "ground_state": {"method": "r²SCAN+rVV10", "program": "dft", "energy_above_hull_meV_per_atom": 124, "magnetic_order": "none"}, "notes_on_the_results": {"notes": ["Without the coupling, neither edge is a threefold level that lies clear of the other bands, so no split-off energy is given.", "The remaining notes are on the crystal's structure and ground state.", "Its volume ends 7% smaller than in the measured structure from which it began. The calculation leaves out thermal and zero-point expansion."]}, "run_times": {"this_property": ["r²SCAN single point, 2 runs (35 atoms): 4 s (45 k-points) and 11 s (140 k-points) on 16 vCPUs (AMD EPYC).", "r²SCAN single point with band energies, 2 runs (35 atoms, 45 k-points): 8 s (bands at 149 k-points) and 8 s (bands at 29 k-points) on 16 vCPUs (AMD EPYC).", "r²SCAN+SOC single point with band energies (35 atoms, 45 k-points, with a search for the band edges over many further k-points): 14 s on 16 vCPUs (AMD EPYC).", "Together these used 12 vCPU-minutes."]}}